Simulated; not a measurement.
{"formula": "Cs2KCu2Cl6", "space_group": "C2/m", "property": "magnetic ordering temperature, exchange couplings and magnons", "method": {"name": "r²SCAN linear response, with a classical Monte Carlo", "program": "The DFT code and UppASD 6.0.2"}, "notes": ["These values belong to the calculated collinear order, which may well not be the real one, and another order would have others.", "The spins are turned slightly, with all the electrons free to relax, and the energy is mapped on E = −Σ J e·e over pairs of unit vectors, so a positive J favours parallel spins.", "The response leaves out the U with which the crystal was relaxed.", "The Curie–Weiss temperature is much rougher than an ordering temperature, and can have the wrong sign where couplings compete.", "A coupling's neighbours are the number of such pairs that an atom of its first site has, on average.", "The remaining notes are on the crystal's structure and ground state.", "r²SCAN+U+rVV10 can choose the wrong magnetic order, or give one to a crystal that really has none."], "caution": "Some of these results are doubtful; see the notes after them.", "structure": {"cell": {"a": 13.094, "b": 7.21, "c": 8.141, "beta": 117.12}, "sites": [["Cs", "4i", 0.2197, 0, 0.7121], ["K", "2a", 0, 0, 0], ["Cu", "4i", 0.4469, 0, 0.2977], ["Cl", "4i", 0.2596, 0, 0.1755], ["Cl", "8j", 0.0524, 0.2547, 0.3233]], "relaxed_in": "r²SCAN+U+rVV10 (U = 3 eV on Cu)", "starting_structure": "a calculated one from the Alexandria database"}, "values": {"curie_temperature_K": null, "mean_field_temperature_K": 42, "curie_weiss_temperature_K": 42, "model_keeps_the_order": true, "magnon_bandwidth_meV": 86, "spin_wave_stiffness_meV_Å2": 66, "exchange_stiffness_pJ_per_m": 0.08, "mean_spins_with_what_they_induce_μB": {"Cu": 0.5}, "chief_couplings": [{"pair": "Cu–Cu", "distance_Å": 2.93, "neighbours": 1, "J_meV": 1.72}, {"pair": "Cu–Cu", "distance_Å": 5.62, "neighbours": 1, "J_meV": 0.06}, {"pair": "Cu–Cu", "distance_Å": 7.21, "neighbours": 2, "J_meV": 4.42}, {"pair": "Cu–Cu", "distance_Å": 7.47, "neighbours": 4, "J_meV": 0.07}]}, "ground_state": {"method": "r²SCAN+U+rVV10", "program": "dft", "energy_above_hull_meV_per_atom": 64, "magnetic_order": "ferromagnetic", "kind_of_order_is_decided_in_this_method": false}, "notes_on_the_results": {"notes": ["An oxide or a halide without a gap is often a false metal, whose couplings can be far from the real crystal's.", "In this calculation it is a metal.", "All of one atom's couplings add up to: Cu +10.8 meV. The model fades them out between 12 and 24 Å, and each sum is of the faded ones, though the chief couplings are given whole.", "In the model this order is stable against every small turn, so no spiral, canting or other order lies lower.", "In a classical Monte Carlo (UppASD) it orders at 16 K, against 42 K in mean field. In one direction the order has next to no stiffness, so the Monte Carlo's figure depends much on the shape of the sample that was simulated, and isn't given as a value.", "The magnons are from linear spin-wave theory without anisotropy. Their stiffness is the geometric mean of three principal values that run from 12 to 860 meV Å². The higher magnons would be broadened by the electrons' spin flips. The model holds these small moments at a fixed size, so its magnons may be far off.", "The response is on a k-mesh of 288 points, with a smearing of 0.1 eV.", "A metal's distant couplings converge slowly. In our test on 142 metals of up to 16 atoms, by the force theorem, a k-mesh 1.5 times as fine, with the couplings faded out by 36 Å, changed the mean-field temperature by a median 1%. It changed those stiffnesses and magnon speeds that we would give as values by a median 3%, and one in ten by over 14%, and it reversed the order's stability against small turns in 9 of the metals.", "The remaining notes are on the crystal's structure and ground state.", "The magnetic order is undecided, since the lowest states are too close to rank with confidence.", "The ground state's Fermi level lies about 0.2 eV above a gap of about 0.7 eV, with 1 electron between them for every 11 atoms, and about 0.2 eV below a gap of about 3.5 eV, with 1 hole between them for every 11 atoms.", "The crystal comes out as a metal with its U, which suits insulators: a U favours moments, and an order of charges or orbitals that would open a gap can be missed."]}, "run_times": {"this_property": ["r²SCAN single point (11 atoms, 48 k-points, spin-polarised, light settings): 28 s on 4 vCPUs (Intel Xeon).", "r²SCAN single point with exchange couplings (11 atoms, 288 k-points, spin-polarised): 7.7 min on 16 vCPUs (Intel Xeon).", "UppASD, classical Heisenberg Monte Carlo temperature scan with the model's ground state and spin waves (2 spins and 334 couplings per cell, supercells of some thousands of spins): 80 s on 2 vCPUs (AMD EPYC).", "Together these used 2.1 vCPU-hours."]}}